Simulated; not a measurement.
{"formula": "Hf3Zr3IrBi2", "space_group": "P-62m", "property": "electric field gradients and quadrupole couplings", "method": {"name": "r²SCAN", "program": "dft", "known_error": "These runs use's own PAW data, which differ from the ground state's."}, "notes": ["Spin–orbit coupling is left out, which can move the gradients at and beside Hf, Ir and Bi. In our tests it moved some heavy elements' by next to nothing, and Bi's in Bi₂Se₃ by over half."], "caution": "Some of these results are doubtful; see the notes after them.", "structure": {"cell": {"a": 7.927, "c": 3.685}, "sites": [["Hf", "3f", 0.2427, 0, 0], ["Zr", "3g", 0.6021, 0, 0.5], ["Ir", "1b", 0, 0, 0.5], ["Bi", "2c", "1/3", "2/3", 0]], "relaxed_in": "r²SCAN", "starting_structure": "a calculated one from the Open Quantum Materials Database"}, "values": {"sites": {"Hf": {"Vzz_1e21_V_per_m2": -15.1, "asymmetry": 0.61, "isotope": "177Hf", "quadrupole_coupling_size_MHz": 1228, "highest_NQR_line_MHz": 253}, "Zr": {"Vzz_1e21_V_per_m2": 6.7, "asymmetry": 0.77, "isotope": "91Zr", "quadrupole_coupling_size_MHz": 28.5, "highest_NQR_line_MHz": 7.84}, "Ir": {"Vzz_1e21_V_per_m2": 39.1, "asymmetry": 0.0, "isotope": "191Ir", "quadrupole_coupling_size_MHz": 772, "highest_NQR_line_MHz": 386}, "Bi": {"Vzz_1e21_V_per_m2": -2.79, "asymmetry": 0.0, "Vzz_axis": "along c", "isotope": "209Bi", "quadrupole_coupling_size_MHz": 28.5, "highest_NQR_line_MHz": 4.74}}}, "ground_state": {"method": "r²SCAN", "program": "dft", "energy_above_hull_meV_per_atom": 0, "magnetic_order": "none"}, "notes_on_the_results": {"notes": ["The gradients are for atoms at rest. Vzz is the tensor's principal value of largest size. A coupling is the size of eQVzz/h, for the isotope's tabulated quadrupole moment Q (Stone, IAEA, INDC(NDS)-0833, 2021, and for Bi arXiv:2503.19488).", "By Löwdin's projections in the DFT code, Bi's p orbital along the axis of Vzz holds 1.21 electrons, and the two across it 1.25 each on average. These counts move charge from anions to cations, so they compare only between sites with like neighbours, and to about 0.03 electron. In our tests an imbalance of under 0.2 electron followed the gradient poorly.", "The gradient at Ir is less sure than the known error says.", "At Hf, Zr and Ir, a coarser mesh of k-points may change the gradient by up to a quarter, or by 0.04 × 10²¹ V/m² where it is small."]}, "run_times": {"this_property": ["r²SCAN single point with electric field gradients (9 atoms, 2,662 k-points): 1.8 min on 4 vCPUs (Intel Xeon).", "r²SCAN single point with electric field gradients on a coarser k-mesh as a check (9 atoms, 1,088 k-points): 51 s on 4 vCPUs (Intel Xeon).", "r²SCAN single point (9 atoms, 686 k-points): 69 s on 4 vCPUs (AMD EPYC).", "Together these used 15 vCPU-minutes."]}}